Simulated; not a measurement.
{"formula": "CaH2Br2", "space_group": "P-1", "property": "effective masses", "method": {"name": "r²SCAN without spin–orbit coupling or phonons, as the bare bands' conductivity masses, averaged over each edge's carriers at 300 K", "program": "The DFT code and BoltzTraP2 26.3.1", "known_error": "In our tests against HSE06 with spin–orbit coupling, r²SCAN's mean masses were 8% off for the electrons of 12 semiconductors and 13% off for the holes of nine, which were mostly too light."}, "notes": ["A carrier's mass is the harmonic mean over directions.", "The distance to the next band is the least at one k-point, among the states within 0.1 eV of the edge.", "Coordinates of k are in the reciprocal axes of the conventional cell.", "The remaining notes are on the crystal's structure and ground state.", "The gap in r²SCAN is typically 20 to 30% too narrow, by our tests."], "values": {"electron_mass_mₑ": 2.3, "electron_masses_by_direction_mₑ": {"at 2° from c": 1.7, "at 16° from the normal to the bc plane": 2.3, "at 3° from the normal to the ac plane": 3.8}, "electron_density_of_states_mass_mₑ": 3.4, "effective_density_of_conduction_states_at_300_K_per_cm3": 1.6e+20, "conduction_bottom_at": "near k = (0.04, −0.29, 0.56)", "distance_to_the_next_conduction_band_eV": 0.04, "hole_mass_mₑ": 2.3, "hole_masses_by_direction_mₑ": {"at 13° from [110]": 0.97, "at 19° from [1−10]": 4.2, "at 14° from the normal to the ab plane": 20}, "hole_density_of_states_mass_mₑ": 5.5, "effective_density_of_valence_states_at_300_K_per_cm3": 3.2e+20, "valence_top_at": "zone-boundary point k = (−0.5, 0.5, 0.5)", "distance_to_the_next_valence_band_eV": 0.01}, "structure": {"cell": {"a": 5.807, "b": 5.874, "c": 7.391, "alpha": 101.74, "beta": 110.67, "gamma": 102.63}, "sites": [["Ca", "2i", 0.1112, 0.3458, 0.2516], ["H", "2i", 0.1478, 0.0151, 0.685], ["H", "2i", 0.2179, 0.9257, 0.6671], ["Br", "2i", 0.1871, 0.8391, 0.1779], ["Br", "2i", 0.3393, 0.5175, 0.6883]], "relaxed_in": "r²SCAN", "starting_structure": "a calculated one from the Alexandria database"}, "ground_state": {"method": "r²SCAN", "program": "dft", "energy_above_hull_meV_per_atom": 52, "magnetic_order": "none"}, "run_times": {"this_property": ["r²SCAN single point with band energies, 5 runs (10 atoms, 48 k-points): from 4 s (bands at 123 k-points) to 11 s (bands at 320 k-points) on 16 vCPUs, summing to 37 s.", "r²SCAN single point with band energies (10 atoms, 48 k-points, bands at 1 k-point): 7 s on 4 vCPUs (Intel Xeon).", "BoltzTraP2, band interpolation and Boltzmann transport (10 atoms, 5 bands, 643 irreducible k-points): 8 s on 4 vCPUs (AMD EPYC).", "Together these used 11 vCPU-minutes."]}}